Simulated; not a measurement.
{"formula": "CaZn10In", "space_group": "Pmmm", "property": "electric field gradients and quadrupole couplings", "method": {"name": "r²SCAN", "program": "dft", "known_error": "In our tests on 74 crystals, 83 quadrupole couplings of various elements lay typically 10% from the measured ones, and within 25% four times in five, though small ones can be far off."}, "notes": ["The gradients are for atoms at rest. Vzz is the tensor's principal value of largest size. A coupling is the size of eQVzz/h, for the isotope's tabulated quadrupole moment Q (Stone, IAEA, INDC(NDS)-0833, 2021). A site's number counts its element's sites in the structure's order.", "Spin–orbit coupling is left out, which can move the gradients at and beside In. In our tests it moved some heavy elements' by next to nothing, and Bi's in Bi₂Se₃ by over half."], "caution": "Some of these results are doubtful; see the notes after them.", "structure": {"cell": {"a": 4.235, "b": 5.263, "c": 9.15}, "sites": [["Ca", "1a", 0, 0, 0], ["Zn", "1d", 0.5, 0, 0.5], ["Zn", "1f", 0.5, 0.5, 0], ["Zn", "2q", 0, 0, 0.341], ["Zn", "2r", 0, 0.5, 0.1841], ["Zn", "4v", 0.5, 0.2405, 0.2391], ["In", "1g", 0, 0.5, 0.5]], "relaxed_in": "r²SCAN", "starting_structure": "a calculated one from the Alexandria database"}, "values": {"sites": {"Ca": {"Vzz_1e21_V_per_m2": -0.59, "asymmetry": 0.87, "isotope": "43Ca", "quadrupole_coupling_size_MHz": 0.584, "highest_NQR_line_MHz": 0.115}, "Zn1": {"Vzz_1e21_V_per_m2": 6.57, "asymmetry": 0.14, "isotope": "67Zn", "quadrupole_coupling_size_MHz": 19.4, "highest_NQR_line_MHz": 5.79}, "Zn2": {"Vzz_1e21_V_per_m2": -0.9, "asymmetry": 0.02, "isotope": "67Zn", "quadrupole_coupling_size_MHz": 2.65, "highest_NQR_line_MHz": 0.796}, "Zn3": {"Vzz_1e21_V_per_m2": 3.26, "asymmetry": 0.98, "isotope": "67Zn", "quadrupole_coupling_size_MHz": 9.6, "highest_NQR_line_MHz": 2.55}, "Zn4": {"Vzz_1e21_V_per_m2": -3.61, "asymmetry": 0.78, "isotope": "67Zn", "quadrupole_coupling_size_MHz": 10.7, "highest_NQR_line_MHz": 2.92}, "Zn5": {"Vzz_1e21_V_per_m2": 2.93, "asymmetry": 0.4, "isotope": "67Zn", "quadrupole_coupling_size_MHz": 8.64, "highest_NQR_line_MHz": 2.52}, "In": {"Vzz_1e21_V_per_m2": 6.79, "asymmetry": 0.62, "Vzz_axis": "along a", "isotope": "115In", "quadrupole_coupling_size_MHz": 127, "highest_NQR_line_MHz": 20.4}}}, "ground_state": {"method": "r²SCAN", "program": "dft", "energy_above_hull_meV_per_atom": 110, "magnetic_order": "none"}, "notes_on_the_results": {"notes": ["By Löwdin's projections, In's p orbital along the axis of Vzz holds 0.88 electrons, and the two across it 1.02 each on average. These counts move charge from anions to cations, so they compare only between sites with like neighbours, and to about 0.03 electron. In our tests an imbalance of under 0.2 electron followed the gradient poorly.", "At Ca, Zn1, Zn2, Zn3, Zn4 and Zn5, a coarser mesh of k-points may change the gradient by up to a quarter, or by 0.04 × 10²¹ V/m² where it is small.", "Where the asymmetry is near 1, Vzz's sign and axis say little."]}, "run_times": {"this_property": ["r²SCAN single point with electric field gradients (12 atoms, 880 k-points): 17 s on 16 vCPUs (AMD EPYC).", "r²SCAN single point with electric field gradients (12 atoms, 432 k-points): 51 s on 4 vCPUs (Intel Xeon).", "r²SCAN single point (12 atoms, 432 k-points): 74 s on 4 vCPUs (Intel Xeon).", "Together these used 13 vCPU-minutes."]}}